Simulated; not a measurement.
{"formula": "CsKReF6", "space_group": "P-31c", "property": "refractive index and optical absorption", "method": {"name": "r²SCAN by independent particles, moved to HSE06's gap, without excitons, local fields, phonons or spin–orbit coupling", "program": "dft", "known_error": "We have no test on magnets, and in our tests on 54 other crystals with direct gaps over 1.2 eV, it missed the refractive index measured below the gap by 3% on average."}, "notes": ["In a magnet one shift for all transitions is crude, and those within an ion's own shell, which colour many such crystals, are missing. If p, d or f levels of Re form a band edge, spin–orbit coupling mixes them, which can brighten a weak or forbidden transition, though not one that parity forbids, and can shrink the spread between polarisations.", "Spin–orbit coupling, which is left out, may change the gap and this spectrum.", "The onsets share the error of HSE06's gap. In our one test on a magnet of a 4d or 5d metal HSE06's gap was about 2 eV wider than the measured one, and in 44 magnetic insulators of 3d metals it missed by 0.7 eV on average.", "The remaining notes are on the crystal's structure and ground state.", "With spin–orbit coupling a gap in r²SCAN is usually too narrow, so it needn't be nearer the real one than the gap without.", "The magnetic orders were compared without spin–orbit coupling, which is strong on Re, and can change which is lowest.", "r²SCAN can choose the wrong magnetic order, or give one to a crystal that really has none."], "caution": "The crystal's structure or ground state is in some doubt; see the notes after the results.", "values": {"refractive_index_at_long_wavelengths": 1.43, "electronic_permittivity": 2.04, "refractive_index_at_589_nm": 1.44, "refractive_index_at_589_nm_by_polarisation": {"across c": 1.44, "along c": 1.43}, "birefringence_at_long_wavelengths": 0.009, "birefringence_at_589_nm": 0.01, "abbe_number": 70, "onset_of_direct_absorption_at_1_per_μm_eV": 7.19, "onset_above_band_gap_eV": 2.96, "onset_of_direct_absorption_at_10_per_μm_eV": 8.22, "direct_absorption_at_589_nm_per_μm": 0, "efficiency_of_an_ideal_solar_cell_0.5_μm_thick_by_direct_absorption_percent": 0.0}, "structure": {"cell": {"a": 6.388, "c": 11.46}, "sites": [["Cs", "2b", 0, 0, 0], ["K", "2c", "1/3", "2/3", 0.25], ["Re", "2d", "2/3", "1/3", 0.25], ["F", "12i", 0.077, 0.4145, 0.6536]], "relaxed_in": "r²SCAN", "starting_structure": "a calculated one from the Alexandria database"}, "ground_state": {"method": "r²SCAN", "program": "dft", "energy_above_hull_meV_per_atom": 43, "magnetic_order": "ferromagnetic", "kind_of_order_is_decided_in_this_method": false}, "notes_on_the_results": {"notes": ["Every transition is moved up by 1.22 eV, which makes the least direct gap 4.86 eV, as in HSE06. The band gap in HSE06 is 4.23 eV, and without a phonon or the flip of a spin nothing is absorbed between the two.", "The transition across r²SCAN's least direct gap, at Γ, is forbidden or nearly so: its Kane energy 2|p|²/m is under 0.01 eV. No transition at that point up to 3.0 eV higher has a mean Kane energy of 1 eV.", "Direct absorption that is under 1 per μm, but can still matter in a thick piece, begins at the least direct gap of 4.86 eV.", "Some polarisation reaches 1 per μm at 7.17 eV, and at 7.41 eV all of them do, a spread of 0.24 eV. By axis, it is first reached at 7.17 eV across c and 7.41 eV along c. In between, the strongest absorption falls back to 1.3 per μm, at 7.41 eV.", "Up to 12 eV, the mean ε₂, smoothed by 0.1 eV, has peaks of 3.7 at 8.4 eV, 2.1 at 10.4 eV, 3.2 at 11.2 eV and 2.4 at 11.8 eV.", "The remaining notes are on the crystal's structure and ground state.", "The magnetic order is undecided, since the lowest states are too close to rank with confidence.", "Without a U, the gap in r²SCAN of a compound with moments on an open d shell can be several times too narrow."]}, "run_times": {"this_property": ["HSE06 single point with band energies (18 atoms, 32 k-points, bands at 1 k-point, spin-polarised): 62 s on 16 vCPUs (Intel Xeon).", "r²SCAN single point with independent-particle optics (18 atoms, 144 k-points, 164 bands, k·p interpolation between the k-points, spin-polarised): 56 s on 16 vCPUs (Intel Xeon).", "r²SCAN single point with independent-particle optics (18 atoms, 144 k-points, 1 k-point for the optics, 49 empty bands, spin-polarised): 64 s on 16 vCPUs (Intel Xeon).", "Together these used 49 vCPU-minutes."]}}